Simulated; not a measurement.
{"material": "amorphous SiO₂/largely crystalline HfO₂ with an oxide layer of Be, at 3.6×10¹⁴ cations/cm²", "family": "thinner and thicker dipole layers between amorphous silica and largely crystalline hafnia", "design": {"dopant": "Be", "codopant": null, "share": 50, "cations": 4}, "added_cations_1e14_per_cm2": {"Be": 3.63}, "method": "Learned potentials made this structure. NEP89 quenched the two films, and PET-MAD relaxed them, and then, with every mass set to 25 u, melted the middle of the stack at 5000 K, held it at 3200 K for 4.5 ps, cooled it to 1400 K in 9 ps and then to 100 K, and relaxed it. r²SCAN at 500 eV (PAW, Γ point, dipole correction) then relaxed it for up to 12 steps, towards 0.12 eV/Å. Atoms tagged 0 stayed where the potentials put them, and those tagged 2 moved as one body. The undoped stacks' and crystalline oxides' values were calculated beforehand in the DFT code, with the same PAW files. A threshold shift is the vacuum step of a blank, which is the same stack with a layer of HfO₂, less this stack's. The blank's layer has as many cations as this one. What HSE06 adds to the blank is taken from a blank with eight. No cell was tested for whether bonds still join the silica to the hafnia.", "check_against_measurements": "At this dose the method failed its check. With La, Al and Y, mean shifts from the blank were 0.165 V off, where predicting no shift gives 0.166, though the three came out in the measured order. From the stack with no layer, which wasn't the check's zero, they were 0.05 V off. The measured values were interpolated or scaled from other doses, and the other elements and quantities are unchecked at this one. No measured shift was compared for Be.", "limits": "There is no silicon channel, gate metal or fixed charge, and the layer was put at the interface by hand. The potentials have no explicit long-range electrostatics. PET-MAD's energies favour large dipoles more than r²SCAN's do, so it probably exaggerates differences between layers. The slab's free faces can set its gap. The melt's height is fixed by an assumed volume for each oxide, which the added thickness mostly repeats.", "note": "This is one small glass. Its step scatters from glass to glass by 0.6 to 1.2 V, depending on the layer, so only the mean of many is a prediction. A state's shares are as the DFT code divides it among the atoms, and another division would give other shares.", "zero_of_the_shifts": "The blank only adds HfO₂ to HfO₂, which should shift nothing, yet its vacuum step lies 0.21 ± 0.05 V from that of the stack with no layer, for an unknown cause. So the zero of these shifts is unsure by about that much, and those from the blank were mostly more negative than the measured ones.", "threshold_shift_of_all_cells_V": {"mean": 0.007, "standard_error": 0.064, "cells": 128, "mean_from_the_stack_with_no_layer": 0.22}, "r2SCAN": {"vacuum_step_hafnia_less_silica_eV": -1.256, "slab_gap_eV": 3.915, "highest_filled_state_shares": {"Si": 0.0, "O": 0.93, "Hf": 0.05, "Be": 0.02}, "lowest_empty_state_shares": {"Si": 0.01, "O": 0.41, "Hf": 0.57, "Be": 0.0}, "threshold_shift_V": -0.908, "largest_force_left_eV_per_angstrom": 0.068, "dopants": {"Be": {"effective_coordination_number": 3.45, "oxygen_bond_angstrom": 1.631, "share_of_its_oxygens_on_Si": 0.29, "share_of_its_oxygens_on_Hf": 0.93}}, "Si_O_Si_bridges": 42, "oxygens_on_one_Si": 12, "O_O_bonds": 0}, "structure_from_the_learned_potentials": {"cell_angstrom": [10.5, 10.5, 27.0], "elements": "Si Si O O Si O Si O O O O O Si O O O Si O O O O Si O O Si O O O O O Si O O O O O O Si O O Si O O O Si O O O O O O Si O Si O O O Si O Si Si O Si Si Si Si Si O Si O Si O O O O Hf O Hf O O Hf O O Hf Hf Hf O Hf Hf O Hf O O O O O O O O Hf Hf O O O Hf Hf O Hf O O O O O Hf O O Hf Hf O O O Hf O O O O O Hf O O O Hf Hf O O O O Hf Hf Hf O O O O O Be Be Be O Be O O", "tags": "11101100101010010100111100111001100011101110011100100000011110100000011022212222111112112111122221212221221222112112221111211121112221221121212111111111", "positions_angstrom": [[9.184, 8.228, 11.584], [8.608, 2.205, 10.852], [9.409, 7.592, 10.096], [8.092, 8.083, 7.771], [0.248, 2.862, 9.114], [7.651, 8.882, 11.631], [3.524, 4.917, 7.797], [3.116, 3.634, 6.852], [1.798, 9.783, 10.209], [4.098, 6.416, 5.305], [2.306, 4.676, 15.466], [0.769, 2.7, 5.876], [1.452, 9.506, 11.769], [2.774, 8.664, 6.275], [2.64, 6.227, 7.438], [7.583, 1.536, 9.782], [5.498, 5.743, 5.937], [0.901, 4.099, 10.005], [1.29, 6.825, 5.349], [4.812, 10.078, 5.869], [3.658, 7.957, 10.068], [2.415, 4.397, 10.508], [9.362, 7.273, 12.896], [4.186, 10.479, 10.842], [6.309, 0.128, 6.063], [5.06, 5.32, 7.444], [7.142, 6.109, 11.296], [4.664, 6.697, 12.164], [3.436, 4.77, 9.336], [6.863, 2.955, 7.506], [2.055, 2.389, 6.832], [5.114, 2.05, 9.199], [2.284, 8.159, 12.245], [10.346, 6.828, 7.69], [1.585, 2.335, 8.39], [8.13, 5.674, 8.784], [3.369, 3.132, 11.001], [6.758, 8.886, 13.004], [5.546, 2.29, 11.873], [6.619, 6.899, 5.881], [3.001, 3.277, 14.903], [10.086, 1.897, 10.219], [2.4, 5.742, 11.393], [3.594, 10.123, 8.304], [2.75, 7.057, 6.044], [8.431, 3.828, 10.703], [5.941, 4.267, 10.104], [6.711, 7.288, 13.565], [6.418, 1.572, 5.304], [9.166, 7.465, 5.449], [5.309, 9.593, 13.098], [3.431, 10.082, 6.698], [10.021, 4.987, 5.939], [7.791, 7.989, 6.164], [2.642, 0.963, 6.334], [6.151, 4.342, 5.33], [6.517, 0.387, 7.648], [3.274, 7.132, 11.449], [10.346, 9.359, 11.831], [3.364, 9.569, 9.798], [4.975, 3.005, 10.5], [9.66, 3.036, 7.859], [7.423, 4.981, 10.155], [9.029, 7.041, 8.61], [10.364, 6.546, 6.079], [6.956, 3.012, 5.873], [6.589, 1.735, 8.534], [8.534, 3.008, 5.477], [9.867, 3.431, 6.284], [8.504, 1.672, 12.371], [6.101, 6.042, 12.581], [7.341, 9.453, 5.611], [5.999, 7.4, 21.69], [8.391, 9.149, 19.683], [3.191, 0.399, 21.638], [5.49, 0.976, 16.063], [5.67, 2.15, 19.879], [9.808, 0.396, 20.168], [5.998, 0.4, 21.69], [3.142, 9.15, 19.681], [0.259, 3.846, 16.046], [10.251, 0.313, 14.438], [1.957, 0.364, 16.964], [2.814, 2.021, 17.703], [1.629, 0.227, 14.894], [7.143, 9.149, 21.268], [9.66, 8.655, 15.831], [8.421, 0.992, 14.241], [4.557, 7.4, 20.163], [1.416, 3.462, 17.562], [3.329, 8.974, 17.318], [5.009, 9.437, 16.076], [3.852, 0.545, 14.585], [5.67, 5.649, 19.878], [3.141, 2.151, 19.681], [0.749, 0.396, 21.694], [3.141, 5.653, 19.681], [1.565, 2.412, 14.918], [8.439, 3.9, 21.642], [8.367, 2.008, 17.496], [1.894, 5.647, 21.268], [5.998, 3.901, 21.692], [0.419, 9.148, 19.88], [3.915, 3.05, 13.61], [7.144, 5.649, 21.268], [1.894, 2.147, 21.268], [2.172, 7.369, 17.382], [7.143, 2.148, 21.269], [0.749, 3.898, 21.696], [3.19, 3.899, 21.636], [6.587, 5.218, 17.37], [4.677, 7.403, 18.022], [8.391, 2.15, 19.684], [3.267, 5.749, 17.25], [2.099, 0.182, 12.748], [3.191, 7.4, 21.639], [9.807, 7.397, 20.168], [4.558, 3.9, 20.164], [2.663, 8.989, 15.267], [9.363, 3.902, 17.84], [9.467, 7.421, 18.131], [4.236, 0.845, 12.599], [0.419, 5.647, 19.882], [6.463, 2.556, 17.182], [3.919, 2.559, 16.092], [9.514, 5.616, 15.723], [0.418, 2.148, 19.883], [8.6, 9.13, 17.393], [4.32, 3.976, 18.08], [9.495, 0.38, 18.045], [0.751, 7.397, 21.693], [1.896, 9.146, 21.267], [9.807, 3.897, 20.169], [9.243, 2.474, 15.674], [8.44, 7.4, 21.643], [8.44, 0.398, 21.641], [7.38, 7.443, 16.526], [8.452, 5.772, 17.558], [4.558, 0.401, 20.165], [8.697, 7.373, 14.765], [5.669, 9.15, 19.878], [7.779, 9.502, 14.107], [8.391, 5.651, 19.683], [4.381, 0.564, 17.975], [7.517, 0.342, 16.435], [4.098, 9.465, 14.819], [5.602, 3.15, 13.383], [5.789, 6.65, 16.872], [4.647, 6.068, 15.982], [5.745, 3.924, 17.422], [6.325, 1.807, 14.353], [6.111, 4.623, 13.274]]}, "structure_after_r2SCAN": {"cell_angstrom": [10.5, 10.5, 27.0], "elements": "Si Si O O Si O Si O O O O O Si O O O Si O O O O Si O O Si O O O O O Si O O O O O O Si O O Si O O O Si O O O O O O Si O Si O O O Si O Si Si O Si Si Si Si Si O Si O Si O O O O Hf O Hf O O Hf O O Hf Hf Hf O Hf Hf O Hf O O O O O O O O Hf Hf O O O Hf Hf O Hf O O O O O Hf O O Hf Hf O O O Hf O O O O O Hf O O O Hf Hf O O O O Hf Hf Hf O O O O O Be Be Be O Be O O", "tags": "11101100101010010100111100111001100011101110011100100000011110100000011022212222111112112111122221212221221222112112221111211121112221221121212111111111", "positions_angstrom": [[9.144, 8.342, 11.52], [8.6, 2.26, 10.833], [9.397, 7.651, 10.068], [8.092, 8.083, 7.771], [0.25, 2.873, 9.104], [7.607, 8.99, 11.578], [3.524, 4.917, 7.797], [3.116, 3.634, 6.852], [1.791, 9.846, 10.17], [4.098, 6.416, 5.305], [2.33, 4.87, 15.296], [0.769, 2.7, 5.876], [1.413, 9.583, 11.721], [2.774, 8.664, 6.275], [2.64, 6.227, 7.438], [7.587, 1.561, 9.774], [5.498, 5.743, 5.937], [0.896, 4.121, 9.986], [1.29, 6.825, 5.349], [4.812, 10.078, 5.869], [3.604, 7.964, 10.053], [2.404, 4.406, 10.503], [9.347, 7.373, 12.806], [4.2, 10.479, 10.832], [6.309, 0.128, 6.063], [5.06, 5.32, 7.444], [7.085, 6.192, 11.239], [4.618, 6.78, 12.17], [3.434, 4.776, 9.337], [6.863, 2.955, 7.506], [2.055, 2.389, 6.832], [5.106, 2.064, 9.168], [2.194, 8.204, 12.199], [10.346, 6.828, 7.69], [1.585, 2.335, 8.39], [8.13, 5.674, 8.784], [3.353, 3.114, 10.958], [6.74, 8.998, 12.972], [5.568, 2.362, 11.806], [6.619, 6.899, 5.881], [3.03, 3.458, 14.78], [10.082, 1.937, 10.223], [2.388, 5.75, 11.393], [3.594, 10.123, 8.304], [2.75, 7.057, 6.044], [8.393, 3.879, 10.72], [5.918, 4.317, 10.044], [6.702, 7.402, 13.512], [6.418, 1.572, 5.304], [9.166, 7.465, 5.449], [5.278, 9.694, 13.134], [3.431, 10.082, 6.698], [10.021, 4.987, 5.939], [7.791, 7.989, 6.164], [2.642, 0.963, 6.334], [6.151, 4.342, 5.33], [6.517, 0.387, 7.648], [3.218, 7.17, 11.448], [10.301, 9.481, 11.759], [3.356, 9.582, 9.794], [4.97, 3.053, 10.44], [9.66, 3.036, 7.859], [7.392, 5.026, 10.145], [9.029, 7.041, 8.61], [10.364, 6.546, 6.079], [6.956, 3.012, 5.873], [6.589, 1.735, 8.534], [8.534, 3.008, 5.477], [9.867, 3.431, 6.284], [8.501, 1.73, 12.34], [6.076, 6.149, 12.551], [7.341, 9.453, 5.611], [6.074, 7.636, 21.556], [8.466, 9.385, 19.549], [3.266, 0.635, 21.504], [5.537, 1.186, 15.967], [5.745, 2.386, 19.745], [9.883, 0.632, 20.034], [6.073, 0.636, 21.556], [3.217, 9.386, 19.547], [0.312, 4.06, 15.915], [10.298, 0.494, 14.379], [2.037, 0.544, 16.876], [2.867, 2.242, 17.579], [1.684, 0.376, 14.823], [7.218, 9.385, 21.134], [9.738, 8.837, 15.714], [8.463, 1.122, 14.217], [4.632, 7.636, 20.029], [1.511, 3.73, 17.435], [3.41, 9.168, 17.172], [5.106, 9.651, 15.966], [3.883, 0.745, 14.498], [5.745, 5.885, 19.744], [3.216, 2.387, 19.547], [0.824, 0.632, 21.56], [3.216, 5.889, 19.547], [1.613, 2.57, 14.838], [8.514, 4.136, 21.508], [8.433, 2.241, 17.378], [1.969, 5.883, 21.134], [6.073, 4.137, 21.558], [0.494, 9.384, 19.746], [3.931, 3.198, 13.49], [7.219, 5.885, 21.134], [1.969, 2.383, 21.134], [2.246, 7.576, 17.264], [7.218, 2.384, 21.135], [0.824, 4.134, 21.562], [3.264, 4.135, 21.502], [6.65, 5.431, 17.224], [4.763, 7.612, 17.889], [8.466, 2.386, 19.55], [3.313, 5.94, 17.117], [2.083, 0.267, 12.676], [3.266, 7.636, 21.505], [9.882, 7.633, 20.034], [4.633, 4.136, 20.03], [2.774, 9.165, 15.145], [9.443, 4.12, 17.725], [9.535, 7.637, 18.0], [4.192, 0.988, 12.515], [0.494, 5.883, 19.748], [6.53, 2.771, 17.066], [3.967, 2.784, 15.975], [9.574, 5.809, 15.612], [0.493, 2.384, 19.749], [8.684, 9.344, 17.269], [4.399, 4.199, 17.946], [9.561, 0.608, 17.911], [0.826, 7.633, 21.559], [1.97, 9.382, 21.133], [9.882, 4.133, 20.035], [9.304, 2.686, 15.562], [8.515, 7.636, 21.509], [8.515, 0.634, 21.507], [7.445, 7.657, 16.421], [8.511, 5.984, 17.445], [4.633, 0.637, 20.031], [8.745, 7.552, 14.679], [5.744, 9.386, 19.744], [7.8, 9.618, 14.038], [8.466, 5.887, 19.549], [4.457, 0.817, 17.849], [7.593, 0.562, 16.299], [4.234, 9.649, 14.663], [5.646, 3.249, 13.327], [5.834, 6.855, 16.752], [4.685, 6.282, 15.849], [5.81, 4.136, 17.269], [6.36, 2.009, 14.27], [6.132, 4.729, 13.234]]}, "run_times": ["melt and quench of 2 cells with the learned potential PET-MAD, 64 runs (152 atoms): 2,042 to 4,110 s each on 4 vCPUs (AMD EPYC, Intel Xeon).", "r²SCAN relaxation, 128 runs (152 atoms): 95 to 919 s each on 16 vCPUs (AMD EPYC, Intel Xeon).", "HSE06 single point, 4 runs (152 atoms): 384 to 696 s each on 16 vCPUs (AMD EPYC, Intel Xeon)."]}